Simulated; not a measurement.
{"formula": "CaGa2Si2", "space_group": "P-3m1", "property": "Bader charges", "method": {"name": "r²SCAN, with Bader's analysis of the density", "program": "our DFT code", "known_error": "In our tests on over 100 crystals, our DFT code's and VASP's mean charges of an element differed by 0.01 e in the median, and by about 0.3 e at most, in perchlorates, where our DFT code's match a calculation with all the electrons."}, "notes": ["A Bader charge is not an oxidation state: in a salt it's usually smaller, and in an alloy it also counts how the atoms share the space.", "Our own script averages the atoms' charges, and gives any maximum of the density on a bond between two like atoms of a non-metal or metalloid to those atoms.", "Electrons between the atoms, as in an electride, count as an atom's unless the density has a maximum there."], "values": {"mean_charges_e": {"Ca": 1.39, "Ga": 0.23, "Si": -0.93}, "mean_basin_volumes_Å3": {"Ca": 14.3, "Ga": 18.4, "Si": 26.7}}, "structure": {"cell": {"a": 4.118, "c": 7.122}, "sites": [["Ca", "1a", 0, 0, 0], ["Ga", "2d", "1/3", "2/3", 0.358], ["Si", "2d", "1/3", "2/3", 0.7317]], "relaxed_in": "r²SCAN", "starting_structure": "a calculated one from the Alexandria database"}, "ground_state": {"method": "r²SCAN", "program": "our DFT code", "energy_above_hull_meV_per_atom": 97, "magnetic_order": "none"}, "run_times": {"this_property": ["Our DFT code, r²SCAN single point with Bader charges (5 atoms, 1,029 k-points): 23 s on 4 vCPUs (Intel Xeon)."]}}